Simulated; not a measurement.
{"formula": "KMg(NH)(NH2)", "space_group": "Pnma", "property": "Seebeck coefficient against doping and temperature", "of": {"carriers": "holes"}, "method": {"name": "Boltzmann equation at a constant relaxation time, on HSE06's bands with spin–orbit coupling, as our own script fitted them to its levels and r²SCAN's", "program": "The DFT code and BoltzTraP2 26.3.1", "known_error": "In our only tests with gaps over 1 eV in r²SCAN, on three oxides and TiCoSb, whose gaps reach 2.2 eV, it fell short of all 14 measured coefficients, typically by a third. Our checks add no k-points between the lines that a note describes, so a value can occasionally be off by several times what they show, above all where many bands cross near an edge, as in a supercell."}, "notes": ["Each mass is that of one parabolic band with as many holes and the same conductivity or Seebeck coefficient.", "While one sign of carrier conducts, the coefficient depends on how the relaxation time changes with energy, and not on its length. The second set of values has scattering in proportion to the density of states, which in doped crystals missed measurements by more, nearly always falling short, and sometimes had the wrong sign.", "The highest power factor is sought among the dopings of 10¹⁷ to 10²¹ per cm³ that give the coefficient the carriers' own sign, and leave the Fermi level within 0.5 eV of the gap.", "Doping only moves the Fermi level in the static crystal's bands, which is crude at 10²¹ per cm³. Phonon drag and polarons are left out, and whether the crystal can be so doped or so heated isn't calculated.", "The remaining notes are on the crystal's structure and ground state.", "The gap in r²SCAN is typically 20 to 30% too narrow, by our tests."], "caution": "Some of these results are doubtful; see the notes after them.", "structure": {"cell": {"a": 9.433, "b": 3.649, "c": 9.788}, "sites": [["K", "4c", 0.2372, 0.25, 0.1713], ["Mg", "4c", 0.4617, 0.25, 0.896], ["N", "4c", 0.0068, 0.25, 0.8106], ["N", "4c", 0.1245, 0.25, 0.4586], ["H", "4c", 0.2328, 0.25, 0.4602], ["H", "8d", 0.0428, 0.0328, 0.8657]], "relaxed_in": "r²SCAN", "starting_structure": "a measured one, of the deuterated compound, from the Crystallography Open Database"}, "values": {"net_doping_per_cm3": [1e+18, 1e+19, 1e+20, 1e+21], "seebeck_coefficient_microvolt_per_K": {"300 K": [691, 492, 293, 85], "600 K": [724, 526, 326, 116], "900 K": [740, 542, 342, 133]}, "seebeck_coefficient_with_scattering_by_density_of_states_microvolt_per_K": {"300 K": [714, 516, 320, 117], "600 K": [754, 555, 356, 141], "900 K": [760, 562, 362, 147]}, "seebeck_coefficient_by_axis_microvolt_per_K": {"a": {"300 K": [null, null, null, null], "600 K": [null, null, null, null], "900 K": [null, null, null, null]}, "b": {"300 K": [692, 494, 295, 85], "600 K": [725, 526, 327, 116], "900 K": [740, 541, 342, 132]}, "c": {"300 K": [null, null, null, null], "600 K": [null, null, null, null], "900 K": [null, null, null, null]}}, "conductivity_over_relaxation_time_1e18_per_ohm_m_s": {"300 K": [0.016, 0.16, 1.6, 15], "600 K": [0.015, 0.15, 1.5, 14], "900 K": [0.014, 0.14, 1.4, 13]}, "conductivity_over_relaxation_time_by_axis_1e18_per_ohm_m_s": {"a": {"300 K": [null, null, null, null], "600 K": [null, null, null, null], "900 K": [null, null, null, null]}, "b": {"300 K": [0.046, 0.46, 4.6, 45], "600 K": [0.044, 0.44, 4.4, 43], "900 K": [0.041, 0.41, 4.1, 38]}, "c": {"300 K": [null, null, null, null], "600 K": [null, null, null, null], "900 K": [null, null, null, null]}}, "fermi_level_below_the_valence_band_top_eV": {"300 K": [-0.15, -0.09, -0.03, 0.07], "600 K": [-0.34, -0.22, -0.1, 0.06], "900 K": [-0.54, -0.36, -0.18, 0.04]}, "conductivity_mass_in_electron_masses": {"300 K": [1.8, 1.8, 1.8, 1.8], "600 K": [1.9, 1.9, 1.9, 2.0], "900 K": [2.0, 2.0, 2.0, 2.2]}, "seebeck_mass_in_electron_masses": {"300 K": [4.6, 4.6, 4.5, 3.0], "600 K": [3.0, 3.0, 2.9, 2.2], "900 K": [2.3, 2.2, 2.2, 1.7]}, "highest_power_factor_over_relaxation_time_1e10_W_per_m_K2_s": {"300 K": 18, "600 K": 25, "900 K": 27}, "doping_at_that_power_factor_per_cm3": {"300 K": 4e+20, "600 K": 5e+20, "900 K": 5e+20}, "seebeck_coefficient_at_that_power_factor_microvolt_per_K": {"300 K": 182, "600 K": 189, "900 K": 192}, "gap_of_these_bands_eV": 3.11}, "ground_state": {"method": "r²SCAN", "program": "dft", "energy_above_hull_meV_per_atom": 0, "magnetic_order": "none"}, "notes_on_the_results": {"notes": ["The bands are r²SCAN's, corrected by a fit to HSE06's own levels at 38 k-points. Near the edges the fit misses a point that is left out of it by about 1 meV, on average.", "The bands have a gap of 3.11 eV, against a gap of 2.34 eV in r²SCAN with spin–orbit coupling.", "Within 0.3 eV of their top, the valence bands have maxima at Γ (one valley) and at the zone-boundary point k = (0, 0, 0.5) (one valley, 0.02 eV lower). Here k is in the reciprocal axes of the conventional cell. Valleys with a barrier of under 15 meV between them count as one. Where two bands cross, the interpolation can make the crossing look like a valley.", "The sums count the calculated bands' states within 1.2 eV of the band edges, with BoltzTraP2's limit on the Fermi function's argument (fd._FD_XMAX) set to 60. For the second set, our script finds the mean squared velocity at each energy in bins of 0.005 meV, on up to eight randomly shifted k-meshes.", "BoltzTraP2 interpolated the bands from 351 k-points that symmetry leaves distinct, and misses further points near the edges by about 1 meV. The crystal's lattice planes lie up to 9.8 Å apart, so each k-point near a band edge was put on a line of 12 across the zone, at right angles to those planes. As a check, the sums were repeated with lines of half as many, and with a Fourier series that is smoother from one line to the next, each time with other random shifts. That changes the given tables of Seebeck coefficients and conductivities by 3% or less, with a coefficient's size taken as at least 86 μV/K and at most 500. The values along an axis are null wherever it conducts under 2% as well as the best, since the fit's errors of a few meV can exceed the bands' own dispersion along it.", "The values without an axis are for grains of all orientations side by side. It can conduct under 5% as well along a and along c as it does at best, so the coefficient there is of little use."]}, "run_times": {"this_property": ["r²SCAN+SOC single point with band energies, 6 runs (28 atoms, 32 k-points): from 13 s (bands at 8 k-points) to 31 s (bands at 62 k-points) on 16 vCPUs (AMD EPYC), summing to 2.5 min.", "Gaussian-process model of a hybrid's correction to the bands, 3 runs: 1 to 2 s each on 4 vCPUs (Intel Xeon), summing to 5 s.", "HSE06+SOC single point with band energies, 2 runs (28 atoms, 12 k-points, light settings): 1.9 min (bands at 18 k-points) and 2.6 min (bands at 12 k-points) on 16 vCPUs (AMD EPYC).", "r²SCAN+SOC single point with band energies (28 atoms, 32 k-points, bands at 121 k-points): 74 s on 16 vCPUs (Intel Xeon).", "BoltzTraP2, band interpolation and Boltzmann transport, 3 runs (28 atoms, 10 bands): from 9 s (351 irreducible k-points) to 13 s (277 irreducible k-points) on 4 vCPUs (AMD EPYC), summing to 32 s.", "BoltzTraP2, band interpolation and search for valleys (28 atoms, 10 bands, 236 irreducible k-points): 2 s on 4 vCPUs (AMD EPYC).", "Together these used 2.3 vCPU-hours."]}}